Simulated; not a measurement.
{"formula": "AgCdAlTe3", "space_group": "Cm", "property": "point defect", "of": {"defect": "F on Te's site", "site": ["Te", "2a", 0.5014, 0, 0.2558]}, "method": {"name": "HSE06 supercell at one k-point, with the atoms held where r²SCAN+rVV10 left them after a search in PBEsol, and corrected for its size", "program": "VASP 6.6.1, with our DFT code for the band gap and the permittivities, and pydefect 0.10.1 for the correction"}, "notes": ["Charges from +1 to −3 were calculated, in a supercell of 48 atoms whose images lie 10.9 Å apart. There, at one mean-value k-point, away from Γ, VASP relaxed 22 defect structures with PBEsol, and then, with r²SCAN+rVV10, the best at each charge that the defect held. A relaxation stops, often at its first step in the second functional, once it is predicted to gain under 4 meV more in the first or 8 meV in the second, and that gain is counted. One that runs out of steps may have up to 50 meV left. The size correction (after Kumagai and Oba) uses a static permittivity of 9.8 to 10.3 by axis. Of three sites it is on the one that is lowest at a charge of +1, by 0.22 and 0.72 eV in PBEsol. Its other charges were started only there, and on another site its levels may differ.", "Only the nearest neighbours are listed, so longer bonds may be left out.", "The remaining notes are on the crystal's structure and ground state.", "r²SCAN+rVV10 puts Cu's and Ag's filled d levels too high, so such a compound's gap is typically 0.6 to 1.1 eV too narrow, and can close."], "caution": "Some of these results are doubtful; see the notes after them.", "structure": {"cell": {"a": 14.828, "b": 4.427, "c": 6.434, "beta": 115.74}, "sites": [["Ag", "2a", 0, 0, 0], ["Cd", "2a", 0.3283, 0, 0.3257], ["Al", "2a", 0.6595, 0, 0.6421], ["Te", "2a", 0.1602, 0, 0.8833], ["Te", "2a", 0.5014, 0, 0.2558], ["Te", "2a", 0.8242, 0, 0.5899]], "relaxed_in": "r²SCAN+rVV10", "starting_structure": "a calculated one, made by putting other elements into a structure from the Materials Project or the Crystallography Open Database and relaxing it with the learned potential PET-OMat"}, "values": {"host_band_gap_eV": 1.32, "stable_charges": [1, -1], "transition_levels": [{"charges": "+1/-1", "above_valence_band_eV": 1.1, "below_conduction_band_eV": 0.23}]}, "ground_state": {"method": "r²SCAN+rVV10", "program": "our DFT code", "energy_above_hull_meV_per_atom": 20, "magnetic_order": "none"}, "notes_on_the_results": {"notes": ["VASP then ran HSE06 on four of the defect's structures and on the perfect cell, with the atoms held. Those are the states that were stable in r²SCAN or might become so, and the hybrid hasn't tested any other charge. The valence-band top is the perfect cell's highest level, moved by r²SCAN's step from its k-point to the true top, and the gap of 1.3 eV is HSE06's by our DFT code. These values leave out spin–orbit coupling, which narrows the ground state's gap by 0.07 eV.", "As the Fermi level rises through the gap, the defect's charge goes from +1 to −1. (+1/−1) lies 1.10 eV above the valence-band top and 0.23 eV below the conduction-band bottom. It takes more than one electron at once (negative U), and there the charge 0 lies 0.21 eV higher by a hydrogen-like estimate.", "Counting from the valence-band top, the study from r²SCAN+rVV10's energies, in the same gap, has (+1/−1) at 0.78 eV.", "At a charge of +1, it has 1 Al at 1.67 Å, where Te had 1 Al at 2.57 Å, 2 Ag at 2.75 Å and 1 Cd at 2.79 Å (of which 2 Ag are now 3.72 Å away and 1 Cd is now 3.80 Å away), and lies 0.9 Å off the site. At a charge of −1, it has 1 Al at 1.74 Å and 1 Cd at 2.35 Å, where Te had 1 Al at 2.57 Å, 2 Ag at 2.75 Å and 1 Cd at 2.79 Å (of which 2 Ag are now 3.33 Å away), and lies 1.8 Å off the site, and one Al atom has moved 1.1 Å towards the defect's site.", "At a charge of −3 at least one starting structure didn't settle, or rearranged the whole cell, and is left out."], "on_the_method": {"known_error": "Twenty donors' levels were 0.13 eV from measured ones on average, but the eight deeper than 0.1 eV were 0.3 off and the worst 1.2."}}, "run_times": {"this_property": ["Our DFT code, r²SCAN single point, 2 runs (6 atoms): 5 s (48 k-points) and 29 s (192 k-points) on 4 vCPUs.", "Our DFT code, r²SCAN single point with band energies (6 atoms, 135 k-points, bands at 164 k-points): 17 s on 16 vCPUs (Intel Xeon).", "Our DFT code, r²SCAN single point with band energies (6 atoms, 135 k-points, bands at 21 k-points): 22 s on 4 vCPUs (Intel Xeon Platinum 8488C).", "Our DFT code, HSE06 single point with band energies (6 atoms, 72 k-points, bands at 2 k-points): 77 s on 16 vCPUs (AMD EPYC).", "Our DFT code, HSE06 single point (6 atoms, 72 k-points): 59 s on 16 vCPUs (AMD EPYC).", "Our DFT code, r²SCAN single point with band energies (6 atoms, 135 k-points, bands at 4 k-points): 14 s on 4 vCPUs (AMD EPYC).", "Our DFT code, r²SCAN DFPT Γ-point phonons, permittivity and Born charges with their ground state (6 atoms, 135 k-points, further k-points of its own for the field's response): 66 s on 16 vCPUs (AMD EPYC).", "pydefect, finite-size charge corrections, 27 runs: 1 to 4 s each on 4 vCPUs (AMD EPYC), summing to 65 s.", "Its runs, timed or not, include those on the perfect crystal, and the semilocal search for the defect's structures."]}}